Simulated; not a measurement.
{"formula": "AuSb2As2", "space_group": "C2/m", "property": "Mössbauer parameters", "of": {"nucleus": "197Au"}, "method": {"name": "r²SCAN+rVV10", "program": "dft", "known_error": "Those of linear gold(I) were 11 to 38% too small, and those of square-planar gold(III) up to 1.9 mm/s off, most of all where the measured one is near zero."}, "notes": ["Spin–orbit coupling is left out, which can move the gradients at and beside Au and Sb. In our tests it moved some heavy elements' by next to nothing, and Bi's in Bi₂Se₃ by over half.", "The line was fitted to shifts from −1.47 to +2.45 mm/s, so one outside that range may be further off."], "values": {"sites": {"Au": {"isomer_shift_mm_per_s": null, "quadrupole_splitting_mm_per_s": 2.5, "Vzz_1e21_V_per_m2": 22.4, "asymmetry": 0.55, "Vzz_axis": "at 88° to its shortest bond (to As)"}}}, "structure": {"cell": {"a": 12.186, "b": 4.008, "c": 5.153, "beta": 110.56}, "sites": [["Au", "2a", 0, 0, 0], ["Sb", "4i", 0.2055, 0, 0.7773], ["As", "4i", 0.4069, 0, 0.6708]], "relaxed_in": "r²SCAN+rVV10", "starting_structure": "a calculated one from the Alexandria database"}, "ground_state": {"method": "r²SCAN+rVV10", "program": "dft", "energy_above_hull_meV_per_atom": 100, "magnetic_order": "none"}, "notes_on_the_results": {"notes": ["The parameters are for atoms at rest. Velocities are for the γ ray of 77.3 keV. The splitting has the sign of eQVzz, for the ground level's tabulated quadrupole moment Q of +547 mb (Stone, IAEA, INDC(NDS)-0833, 2021).", "At Au the isomer shift comes out as +2.97 mm/s.", "By Löwdin's projections in the DFT code, Au's d orbitals hold 9.57 electrons, and dxy + dx²−y² − (dxz + dyz)/2 − dz² is −0.14, with z along the axis of Vzz. These counts move charge from anions to cations, so they compare only between sites with like neighbours, and to about 0.03 electron. A positive imbalance makes Vzz more positive, but uneven p orbitals, which aren't counted, often outweigh it.", "The isomer shift is against a source in Pt, from the density at the nucleus by a straight line that is fitted to the measured shifts of 12 sites. It misses those by nearly a fifth of their range, so the shift isn't given as a value.", "The remaining notes are on the crystal's structure and ground state.", "The crystal's relaxation began in space group P-1 with 5 atoms in the primitive cell, and ended within 0.03 Å of the higher symmetry of space group C2/m."]}, "run_times": {"this_property": ["r²SCAN+rVV10 single point with electric field gradients (5 atoms, 3,718 k-points): 45 s on 16 vCPUs (Intel Xeon).", "r²SCAN+rVV10 single point with electric field gradients on a coarser k-mesh as a check (5 atoms, 1,710 k-points): 58 s on 4 vCPUs (Intel Xeon).", "r²SCAN+rVV10 single point (5 atoms, 840 k-points): 23 s on 16 vCPUs (Intel Xeon).", "Together these used 22 vCPU-minutes."]}}